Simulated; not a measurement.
{"material": "amorphous Nb₂Si₂O₉ on GaN", "family": "amorphous insulators on GaN and silicon carbide", "design": {"channel": "GaN", "host": "Nb", "guest": "Si", "share": 0.5, "nitrogen": 0}, "what": "one cell of amorphous Nb₂Si₂O₉", "formula": "Nb16O72Si16", "method": "Quenched from the melt with the learned potential PET-MAD, which also gave the vibrations, and relaxed with its cell in r²SCAN (our DFT code). The gap with vibrations is from one snapshot, so its difference from the gap at rest is noisy. A gap is at Γ. It passes over one filled level for every 20 anions, and up to as many empty ones that are spread over fewer than ten atoms. Our DFT code is version 0.2.0, and VASP is version 6.6.1, in our patched build r10. PET-MAD gives forces in two ways, as the gradient of its energy and by a quicker direct prediction, which needn't agree with it. This cell was quenched with the gradient, and the glasses in the method's own check against measurements with the direct forces. The optical permittivity is from r²SCAN in VASP.", "check_against_measurements": {"summary": "Barriers for holes were compared with 18 photoemission values from three groups, mostly of simple oxides on GaN. A change of insulator within one group's values was 0.63 eV off, against 1.03 eV for predicting no change, but among the metal oxides alone it was hardly better than predicting no change. Barriers for electrons failed the same check (1.6 eV off, no better than no change), and oxynitrides, the interface's own dipole and the other properties are unchecked.", "properties": {"barrier for holes": {"bar": "missed, with an error in a change of 0.63 eV, where 0.5 was allowed and predicting no change gives 1.03", "least_change_taken_as_resolved": "0.65 eV"}}, "failed": {"barrier for electrons": "an error in a change of 1.63 eV, against a bar of 0.50 and 1.60 for predicting no change"}}, "known_limit": "Against 12 measured cases on GaN and SiC, ten of this method's conduction edges were within about 0.8 eV, as often high as low. MgO's was about 3 eV too low, and that of an oxide of Al and Ti 1.5 eV too high. So a change in the barrier for electrons between insulators was no better than predicting none.", "caveats": ["By our own rule, a cell is partly crystallised if its cations' strongest Bragg peak is over half a perfect crystal's. Glassy ones have 0.15 to 0.4 of it, and some lie between.", "The hybrid's gaps of these glasses can miss those of real films by about 2 eV either way. Silica's is 9.9 eV against a measured 8.9 (Afanas'ev and Stesmans, 2000), and MgO's barriers on GaN are 2.3 eV for holes and 0.1 for electrons, against a measured 1.2 and 2.8 (Supardan and colleagues, 2019)."], "quench_ps": 13.8, "partly_crystallised": false, "density_g_cm3": 3.022, "optical_permittivity_zz": 2.972, "gap_ev": {"r2scan": 3.813, "hse06": 4.873, "dielectric_dependent_pbe0": 6.45, "dielectric_dependent_pbe0_with_vibrations": 5.999}, "cations": {"Nb": {"anions_around": 5.125, "median_bond_angstrom": 1.926}, "Si": {"anions_around": 4.0, "median_bond_angstrom": 1.621}}, "largest_force_left_ev_angstrom": 0.048, "structure_from_learned_potential": {"lattice_angstrom": [[11.932, 0.0, 0.0], [0.0, 11.932, 0.0], [0.0, 0.0, 11.932]], "sites_fractional": [["O", 0.3813, 0.755, 0.9792], ["O", 0.4877, 0.8694, 0.5425], ["O", 0.313, 0.3367, 0.1413], ["O", 0.3941, 0.8953, 0.797], ["O", 0.716, 0.6279, 0.2963], ["O", 0.4086, 0.3086, 0.3462], ["O", 0.9236, 0.0803, 0.1946], ["O", 0.0247, 0.902, 0.1078], ["Si", 0.6123, 0.9168, 0.5707], ["O", 0.0595, 0.1151, 0.4886], ["Si", 0.7181, 0.2948, 0.8319], ["O", 0.5971, 0.0216, 0.6568], ["O", 0.5998, 0.7949, 0.0486], ["Si", 0.9394, 0.3941, 0.8121], ["Si", 0.1484, 0.8881, 0.5936], ["O", 0.5795, 0.3112, 0.2066], ["Nb", 0.4798, 0.6622, 0.043], ["O", 0.2956, 0.8675, 0.2828], ["O", 0.9334, 0.9391, 0.3567], ["O", 0.4541, 0.6574, 0.6029], ["Nb", 0.986, 0.1155, 0.357], ["Nb", 0.229, 0.7121, 0.3213], ["Si", 0.8433, 0.6733, 0.2823], ["O", 0.5802, 0.0243, 0.948], ["O", 0.0597, 0.3554, 0.7645], ["O", 0.0083, 0.2636, 0.3179], ["Nb", 0.2926, 0.7964, 0.8173], ["O", 0.6568, 0.3448, 0.4287], ["O", 0.8016, 0.9435, 0.0286], ["O", 0.0938, 0.7945, 0.3357], ["Nb", 0.6694, 0.8967, 0.9649], ["O", 0.7115, 0.8235, 0.8336], ["O", 0.9626, 0.4551, 0.9331], ["O", 0.3618, 0.1045, 0.2353], ["O", 0.696, 0.4281, 0.8528], ["O", 0.9119, 0.565, 0.2361], ["Nb", 0.0988, 0.7841, 0.0512], ["O", 0.2806, 0.5633, 0.2548], ["O", 0.34, 0.6442, 0.7918], ["Nb", 0.6977, 0.2732, 0.3021], ["O", 0.2267, 0.9414, 0.4916], ["O", 0.1994, 0.2477, 0.6439], ["O", 0.9833, 0.4664, 0.4196], ["Si", 0.0466, 0.5622, 0.9357], ["Si", 0.9532, 0.6101, 0.7103], ["Nb", 0.4883, 0.3828, 0.4512], ["Nb", 0.9681, 0.4184, 0.2708], ["O", 0.0965, 0.4331, 0.184], ["O", 0.1732, 0.8348, 0.9241], ["O", 0.3875, 0.4572, 0.5423], ["Si", 0.1638, 0.3721, 0.6798], ["O", 0.6593, 0.2421, 0.7231], ["Si", 0.7353, 0.7438, 0.7255], ["Si", 0.9847, 0.8249, 0.4122], ["O", 0.5591, 0.7222, 0.4106], ["O", 0.503, 0.2608, 0.5628], ["O", 0.1937, 0.7181, 0.1521], ["O", 0.1348, 0.44, 0.5679], ["O", 0.478, 0.1818, 0.8325], ["O", 0.5785, 0.5948, 0.9368], ["O", 0.1667, 0.5301, 0.9899], ["O", 0.671, 0.6255, 0.7406], ["Si", 0.7056, 0.0419, 0.3556], ["Nb", 0.387, 0.5365, 0.6883], ["O", 0.8673, 0.7146, 0.7211], ["O", 0.5351, 0.512, 0.3677], ["O", 0.6765, 0.9681, 0.4636], ["O", 0.8063, 0.1389, 0.375], ["O", 0.2073, 0.797, 0.6754], ["Nb", 0.2637, 0.0121, 0.3321], ["O", 0.8952, 0.7215, 0.4016], ["O", 0.6683, 0.2273, 0.9402], ["O", 0.6098, 0.1306, 0.3169], ["O", 0.8579, 0.7748, 0.1958], ["O", 0.0307, 0.8451, 0.5394], ["O", 0.8544, 0.2901, 0.8253], ["O", 0.0517, 0.6112, 0.8065], ["Si", 0.551, 0.1577, 0.944], ["O", 0.478, 0.1882, 0.0525], ["O", 0.0068, 0.6144, 0.5878], ["Nb", 0.52, 0.1586, 0.6792], ["O", 0.8231, 0.3471, 0.2384], ["Si", 0.5825, 0.6288, 0.3156], ["O", 0.6899, 0.8165, 0.621], ["O", 0.1523, 0.6092, 0.4227], ["O", 0.3719, 0.0968, 0.6511], ["O", 0.3401, 0.7263, 0.4343], ["O", 0.5148, 0.6565, 0.201], ["Si", 0.6185, 0.533, 0.824], ["Nb", 0.2292, 0.1075, 0.5834], ["Si", 0.0705, 0.5355, 0.4987], ["Nb", 0.2481, 0.4854, 0.1264], ["O", 0.1259, 0.0495, 0.2839], ["Nb", 0.8721, 0.9392, 0.1763], ["O", 0.2906, 0.1319, 0.4409], ["O", 0.2689, 0.4375, 0.7352], ["O", 0.5116, 0.4769, 0.7583], ["O", 0.7304, 0.9609, 0.2511], ["O", 0.8896, 0.49, 0.7277], ["Nb", 0.4261, 0.2405, 0.1932], ["O", 0.9987, 0.6689, 0.0069], ["Si", 0.458, 0.7435, 0.4982], ["O", 0.3823, 0.5363, 0.054], ["O", 0.1418, 0.002, 0.6698]]}, "structure_after_r2scan": {"lattice_angstrom": [[11.79, -0.245, -0.137], [-0.245, 11.969, 0.243], [-0.137, 0.243, 12.034]], "sites_fractional": [["O", 0.3767, 0.7308, 0.9709], ["O", 0.4891, 0.8627, 0.5375], ["O", 0.2988, 0.3303, 0.1447], ["O", 0.4008, 0.8775, 0.791], ["O", 0.7149, 0.6316, 0.2906], ["O", 0.4093, 0.3072, 0.341], ["O", 0.9293, 0.0854, 0.1904], ["O", 0.0131, 0.9146, 0.0836], ["Si", 0.6132, 0.9175, 0.5702], ["O", 0.061, 0.1101, 0.4853], ["Si", 0.7197, 0.2951, 0.8395], ["O", 0.595, 0.0199, 0.6529], ["O", 0.5977, 0.7916, 0.0332], ["Si", 0.9451, 0.3945, 0.8154], ["Si", 0.1416, 0.8881, 0.6], ["O", 0.577, 0.3144, 0.1992], ["Nb", 0.4828, 0.6493, 0.0413], ["O", 0.3003, 0.8723, 0.2957], ["O", 0.9318, 0.9407, 0.3533], ["O", 0.4664, 0.6463, 0.5962], ["Nb", 0.9878, 0.1173, 0.3531], ["Nb", 0.2238, 0.7188, 0.3209], ["Si", 0.8455, 0.6765, 0.2836], ["O", 0.571, 0.0247, 0.9472], ["O", 0.0623, 0.3536, 0.7675], ["O", 0.013, 0.2677, 0.32], ["Nb", 0.2924, 0.7814, 0.8168], ["O", 0.6567, 0.3414, 0.4217], ["O", 0.79, 0.9534, 0.0315], ["O", 0.0958, 0.8024, 0.3513], ["Nb", 0.6655, 0.9015, 0.954], ["O", 0.7287, 0.8332, 0.8319], ["O", 0.9725, 0.4553, 0.9331], ["O", 0.3625, 0.105, 0.2404], ["O", 0.7037, 0.4281, 0.8557], ["O", 0.9167, 0.5709, 0.2482], ["Nb", 0.0892, 0.7951, 0.0435], ["O", 0.2766, 0.5773, 0.2419], ["O", 0.3343, 0.6341, 0.7738], ["Nb", 0.6938, 0.2737, 0.2979], ["O", 0.2241, 0.943, 0.5008], ["O", 0.1857, 0.2455, 0.6359], ["O", 0.9761, 0.4547, 0.4331], ["Si", 0.0494, 0.5704, 0.9351], ["Si", 0.9584, 0.6135, 0.7073], ["Nb", 0.4888, 0.3787, 0.4489], ["Nb", 0.9679, 0.4222, 0.2797], ["O", 0.0919, 0.4384, 0.1856], ["O", 0.1781, 0.8317, 0.9216], ["O", 0.3921, 0.4449, 0.5431], ["Si", 0.1657, 0.3668, 0.682], ["O", 0.6622, 0.2408, 0.7305], ["Si", 0.7435, 0.7503, 0.7296], ["Si", 0.9812, 0.829, 0.4161], ["O", 0.5592, 0.7244, 0.4028], ["O", 0.5096, 0.255, 0.5614], ["O", 0.1785, 0.7449, 0.1588], ["O", 0.1434, 0.4535, 0.5786], ["O", 0.4741, 0.1826, 0.8302], ["O", 0.5858, 0.5827, 0.9466], ["O", 0.1715, 0.5484, 0.9954], ["O", 0.6752, 0.6325, 0.7538], ["Si", 0.7066, 0.0404, 0.3501], ["Nb", 0.3918, 0.5269, 0.685], ["O", 0.8742, 0.7164, 0.717], ["O", 0.5347, 0.5129, 0.3673], ["O", 0.6777, 0.9697, 0.4622], ["O", 0.8101, 0.1382, 0.3679], ["O", 0.1968, 0.7936, 0.6806], ["Nb", 0.2647, 0.0142, 0.3418], ["O", 0.8902, 0.7239, 0.4039], ["O", 0.6643, 0.2277, 0.947], ["O", 0.6093, 0.1275, 0.3111], ["O", 0.8665, 0.7789, 0.1947], ["O", 0.0195, 0.8506, 0.5441], ["O", 0.857, 0.2896, 0.8351], ["O", 0.0587, 0.618, 0.8051], ["Si", 0.5425, 0.1575, 0.9456], ["O", 0.4675, 0.188, 0.0497], ["O", 0.0091, 0.617, 0.5844], ["Nb", 0.5228, 0.1556, 0.6816], ["O", 0.8242, 0.3521, 0.2392], ["Si", 0.5811, 0.6317, 0.313], ["O", 0.6926, 0.8199, 0.6235], ["O", 0.141, 0.6018, 0.4082], ["O", 0.3676, 0.0987, 0.6575], ["O", 0.3376, 0.7158, 0.4361], ["O", 0.5115, 0.6594, 0.198], ["Si", 0.6243, 0.5316, 0.8324], ["Nb", 0.2252, 0.1076, 0.5847], ["Si", 0.067, 0.5343, 0.5009], ["Nb", 0.2449, 0.4843, 0.1287], ["O", 0.1276, 0.0508, 0.287], ["Nb", 0.8726, 0.9445, 0.1741], ["O", 0.2947, 0.1333, 0.4452], ["O", 0.2812, 0.4161, 0.7394], ["O", 0.5155, 0.476, 0.7653], ["O", 0.7301, 0.9611, 0.249], ["O", 0.8953, 0.4906, 0.7289], ["Nb", 0.4203, 0.2425, 0.1881], ["O", 0.9936, 0.6706, 0.0005], ["Si", 0.4616, 0.7371, 0.4934], ["O", 0.3898, 0.518, 0.0606], ["O", 0.1368, 0.9997, 0.6729]]}, "run_times": ["r²SCAN and HSE06 on the channel's crystal in our DFT code (4 atoms): 11 s on 16 vCPUs (Intel Xeon).", "melt and quench of the insulator on the channel with PET-MAD, 10 runs (294 atoms): 771 to 1,895 s each on 16 vCPUs (AMD EPYC, Intel Xeon).", "r²SCAN relaxation of the stack in our DFT code, 10 runs (384 atoms): 396 to 852 s each on 16 vCPUs (AMD EPYC, Intel Xeon).", "melt, quench and vibrations of the glass with PET-MAD, on its energy's gradient, 6 runs (104 atoms): 1,958 to 2,135 s each on 4 vCPUs (Intel Xeon).", "r²SCAN relaxation of the glass in our DFT code, 6 runs (104 atoms): 126 to 1,464 s each on 16 vCPUs (AMD EPYC, Intel Xeon).", "levels of the glass in our DFT code, once with HSE06 and twice with dielectric-dependent PBE0, 6 runs (104 atoms): 241 to 674 s each on 16 vCPUs (AMD EPYC, Intel Xeon)."]}